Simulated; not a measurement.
{"formula": "K3LaAc2Te6", "space_group": "C2/m", "property": "Bader charges", "method": {"name": "r²SCAN+rVV10, with Bader's analysis of the density", "program": "our DFT code", "known_error": "In our tests on over 100 crystals, our DFT code's and VASP's mean charges of an element differed by 0.01 e in the median, and by about 0.3 e at most, in perchlorates, where our DFT code's match a calculation with all the electrons."}, "notes": ["Sites are numbered by element in the order of the structure's list, and are given only where an element's atoms differ by 0.05 e or more.", "A Bader charge is not an oxidation state: in a salt it's usually smaller, and in an alloy it also counts how the atoms share the space.", "Our own script averages the atoms' charges, and gives any maximum of the density on a bond between two like atoms of a non-metal or metalloid to those atoms.", "The values leave out spin–orbit coupling.", "The remaining notes are on the crystal's structure and ground state.", "The gap in r²SCAN+rVV10 is typically 20 to 30% too narrow, by our tests.", "With spin–orbit coupling a gap in r²SCAN+rVV10 is usually too narrow, so it needn't be nearer the real one than the gap without."], "values": {"mean_charges_e": {"K": 0.8, "La": 1.78, "Ac": 1.92, "Te": -1.34}, "charges_of_unlike_sites_e": {"Te1": -1.33, "Te2": -1.36, "Te3": -1.31}, "mean_basin_volumes_Å3": {"K": 22.8, "La": 24.2, "Ac": 27.6, "Te": 55.3}}, "structure": {"cell": {"a": 21.26, "b": 4.776, "c": 9.795, "beta": 105.31}, "sites": [["K", "2a", 0, 0, 0], ["K", "4i", 0.3325, 0, 0.6658], ["La", "2c", 0, 0, 0.5], ["Ac", "4i", 0.3345, 0, 0.1683], ["Te", "4i", 0.1587, 0, 0.5921], ["Te", "4i", 0.1715, 0, 0.0721], ["Te", "4i", 0.4964, 0, 0.2711]], "relaxed_in": "r²SCAN+rVV10", "starting_structure": "a calculated one from the Alexandria database"}, "ground_state": {"method": "r²SCAN+rVV10", "program": "our DFT code", "energy_above_hull_meV_per_atom": 2, "magnetic_order": "none"}, "run_times": {"this_property": ["Our DFT code, r²SCAN+rVV10 single point with Bader charges (12 atoms, 96 k-points): 33 s on 16 vCPUs (Intel Xeon)."]}}